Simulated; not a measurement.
{"formula": "Cr4ZnC2As", "space_group": "P-6m2", "property": "relaxed structure and formation energy", "method": {"name": "r²SCAN", "program": "dft", "known_error": "On magnetic metals in our tests, it missed measured formation enthalpies by 0.08 eV per atom and volumes by 2% on average. Its competing phases and elements may have used any of our builds. Put on one zero, their energies agreed within 0.13 meV per atom in nine of ten, but about one magnetic run in fifty ended in another state."}, "notes": ["A learned potential took the relaxation's first steps, and DFT finished it. No distortion of lower symmetry was looked for, except any that an order of spins or orbitals brings, so the crystal may be unstable against one.", "The hull is built from a list of measured and predicted phases of these elements, in the same method. Most of those were relaxed by a learned potential and then loosely by DFT, which in a few left the potential's cell as it was.", "In our tests the cohesive energies of 22 transition metals missed by 0.4 eV per atom on average, and a compound carries its elements' errors in proportion.", "The states at the Fermi level are averaged over about 0.1 eV.", "A label such as Cr1 counts that element's sites, in the structure's order.", "Our list of phases has no other structure of this formula, so none was compared.", "r²SCAN puts the magnetic metals Cr, Fe and Co too low in energy beside many of their compounds, so one that has been made can seem unstable, most of all where that element is among its competing phases. In our tests, the formation energies of CoSb, Co₂P, Zr₂Co, HfCo₂, FeGe, FeSi and Cr₃Si lay about 0.1 to 0.2 eV per atom above measured ones, but those of Pt's alloys with Cr or Fe (CrPt₃, FePt, FePt₃ and Fe₃Pt) lay about as far below.", "r²SCAN can give a metal moments that are too large, or that the real one lacks, and can choose the wrong order."], "values": {"formation_energy_eV_per_atom": -0.023, "energy_above_hull_meV_per_atom": 102, "cohesive_energy_eV_per_atom": 4.21, "band_gap_eV": 0.0, "states_at_fermi_level_per_eV_per_atom": 0.35, "unenhanced_sommerfeld_coefficient_mJ_per_K2_per_mol_of_atoms": 0.81, "density_g_per_cm3": 6.42, "volume_Å3_per_atom": 12.04, "magnetic_order": "antiferromagnetic", "kind_of_order_is_decided_in_this_method": true, "net_moment_μB_per_formula_unit": 0.0, "dimensions_of_bonding": 3, "is_polar": false, "nearest_neighbours_Å": {"Cr–C": 2.02, "Cr–As": 2.55, "Cr–Zn": 2.75}, "neighbours": {"Cr1": "3 C at 2.04 Å, 3 As at 2.55 Å and 9 Cr (3 at 2.68 and 6 at 3.05 Å) [CrC₃As₃ octahedron, angles 73 to 97°]", "Cr2": "3 C at 2.02 Å, 9 Cr (3 at 2.68 and 6 at 3.05 Å) and 3 Zn at 2.75 Å", "Zn": "6 Cr at 2.75 Å and 6 Zn at 3.05 Å [anticuboctahedron]", "C": "6 Cr (3 at 2.02 and 3 at 2.04 Å)", "As": "6 Cr at 2.55 Å and 6 As at 3.05 Å"}, "lowest_mixture_of_other_formulas": [{"formula": "Cr3C2", "space_group": "Pnma", "share_of_atoms": 0.521, "formation_energy_eV_per_atom": -0.004, "structure_is_from": "the Materials Project"}, {"formula": "CrAs", "space_group": "P6_3/mmc", "share_of_atoms": 0.25, "formation_energy_eV_per_atom": -0.404, "structure_is_from": "the Materials Project"}, {"formula": "CrZn2", "space_group": "P6_3/mmc", "share_of_atoms": 0.188, "formation_energy_eV_per_atom": -0.114, "structure_is_by_analogy": true}, {"formula": "C", "share_of_atoms": 0.042}], "energy_above_that_mixture_meV_per_atom": 102}, "structure": {"cell": {"a": 3.048, "c": 11.968}, "sites": [["Cr", "2g", 0, 0, 0.3458], ["Cr", "2h", "1/3", "2/3", 0.1764], ["Zn", "1a", 0, 0, 0], ["C", "2i", "2/3", "1/3", 0.26], ["As", "1d", "1/3", "2/3", 0.5]], "relaxed_in": "r²SCAN", "before_relaxation": {"source": "a calculated one from the Open Quantum Materials Database", "space_group": "P-6m2", "cell": {"a": 2.92, "c": 12.152}, "sites": [["Cr", "2g", 0, 0, 0.3434], ["Cr", "2h", "1/3", "2/3", 0.1737], ["Zn", "1a", 0, 0, 0], ["C", "2i", "2/3", "1/3", 0.2554], ["As", "1d", "1/3", "2/3", 0.5]]}}, "notes_on_the_results": {"notes": ["Through its 3 C and 3 As, Cr1 shares a face with 1 Cr, edges with 9 Cr, and corners with 9 Cr (Cr–C/As–Cr 140 to 179°). Through its 3 C, Cr2 shares edges with 3 Cr, and corners with 9 Cr (Cr–C–Cr 98 to 179°). That count leaves out Zn.", "The formation energy is relative to antiferromagnetic bcc Cr, hcp Zn, graphite and black As (not its usual form)."]}, "run_times": {"relaxation_and_ground_state": ["The learned potential PET-OMat, first guess at the structure, which DFT may not use (8 atoms): 11 s on 4 vCPUs (Intel Xeon).", "r²SCAN single point, 26 runs: from 10 s (8 atoms, 128 k-points, spin-polarised) to 48 s (16 atoms, 338 k-points, spin-polarised, light settings) on 4 vCPUs (AMD EPYC), summing to 10 min.", "r²SCAN single point, 15 runs (spin-polarised): from 8 s (16 atoms, 338 k-points, light settings) to 29 s (16 atoms, 392 k-points, light settings) on 16 vCPUs (AMD EPYC), summing to 5.3 min.", "r²SCAN relaxation, 10 runs (spin-polarised): from 17 s (8 atoms, 588 k-points, 7 steps) to 46 s (16 atoms, 240 k-points, 10 steps) on 16 vCPUs (AMD EPYC), summing to 4.6 min.", "r²SCAN single point with band energies (16 atoms, 867 k-points, bands at 116 k-points, spin-polarised): 37 s on 16 vCPUs (AMD EPYC).", "Together these used 3.5 vCPU-hours."]}}